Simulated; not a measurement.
{"formula": "LuNiSi3", "space_group": "Cmmm", "property": "relaxed structure and ground state", "method": {"name": "OFR2", "program": "VASP 6.6.1", "in_general": "The crystal is relaxed with density functional theory in VASP, a plane-wave PAW code, using OFR2, a meta-GGA functional that takes the density's Laplacian in place of the orbitals' kinetic energy, with spin. DFT starts from a learned potential's guess (PET-MAD or PET-OMat) where that lies near the starting structure, and from the starting structure too where the guess goes far. A few collinear magnetic orders are tried wherever a moment survives, and the relaxation keeps the starting symmetry unless such an order lowers it. All this is at 0 K, for perfectly ordered crystals, without zero-point energy, spin–orbit coupling, a Hubbard U or long-range dispersion forces. VASP gives the energies, forces and stresses, and our own optimiser moves the atoms and the cell, with the stress corrected for the finite cutoff. In our tests 14 of 17 magnets with up to four atoms gave a result, for 4 to 38 core-hours each, and most larger ones hadn't after three hours on 16 CPUs. Its stress missed its energy's slope by enough to move the volumes of elemental H, Mn and Fe by 4 to 5%, and its forces on Zr were noisy by up to 0.08 eV/Å. Two elements that it doesn't take here converged in it to energies that seem too low by over 0.1 eV per atom, and a compound could do the same.", "caveats": ["In our tests this functional took one or more elements, which it isn't run on, to energies that seem too low by over 0.1 eV per atom. A compound could do the same."]}, "values": {"volume_Å3_per_atom": 15.51, "density_g_per_cm3": 6.81, "formation_energy_eV_per_atom": -0.665, "band_gap_eV": 0.0, "magnetic_order": "none"}, "structure": {"cell": {"a": 3.876, "b": 20.691, "c": 3.868}, "sites": [["Lu", "4i", 0, 0.1693, 0], ["Ni", "4j", 0, 0.3886, 0.5], ["Si", "4i", 0, 0.4434, 0], ["Si", "4j", 0, 0.0568, 0.5], ["Si", "4j", 0, 0.2818, 0.5]], "relaxed_in": "OFR2", "starting_structure": "a calculated one, made by putting other elements into a structure from the Materials Project or the Crystallography Open Database and relaxing it with the learned potential PET-OMat", "before_relaxation": {"space_group": "Cmmm", "cell": {"a": 3.9, "b": 20.85, "c": 3.896}, "sites": [["Lu", "4i", 0, 0.1686, 0], ["Ni", "4j", 0, 0.3879, 0.5], ["Si", "4i", 0, 0.4437, 0], ["Si", "4j", 0, 0.0565, 0.5], ["Si", "4j", 0, 0.2814, 0.5]]}}, "notes_on_the_results": {"notes": ["Relaxed LuNiSi₃: space group Cmmm, 10 atoms in the primitive cell, 15.51 Å³ per atom, 6.81 g/cm³", "Neighbours: Lu has 10 Si (4 at 2.92 and 6 at 3.03 Å) and 4 Ni at 2.99 Å. Ni has 5 Si (1 at 2.21 and 4 at 2.24 Å) and 4 Lu at 2.99 Å. Si1 has 2 Ni at 2.24 Å, 1 Si at 2.34 Å and 2 Lu at 3.03 Å [4 more Si at 2.74 Å]. Si2 has 2 Ni at 2.24 Å, 1 Si at 2.35 Å and 2 Lu at 3.03 Å [4 more Si at 2.74 Å]. Si3 has 1 Ni at 2.21 Å, 2 Si at 2.34 Å and 6 Lu (4 at 2.92 and 2 at 3.03 Å). The shortest Lu–Lu distance is 3.86 Å and Ni–Ni 3.87 Å.", "Formation energy: −0.665 eV per atom, from hcp Lu (space group P6_3/mmc), ferromagnetic fcc Ni (space group Fm-3m) and Si (space group Fd-3m).", "Magnetism: no moments. No lower state came from starting with parallel spins.", "Band gap (OFR2): none, so it is a metal. The density of states at the Fermi level, averaged over about 0.1 eV, is 0.22 per eV per atom."]}, "run_times": {"this_calculation": ["The learned potential PET-OMat, first guess at the structure, which DFT may not use (10 atoms): 8 s on 4 vCPUs (AMD EPYC).", "VASP, OFR2 single point, 2 runs (10 atoms, light settings): 4.2 min (30 k-points, spin-polarised) and 6.3 min (160 k-points) on 4 vCPUs (AMD EPYC).", "VASP, OFR2 single point, 3 runs (10 atoms): from 3.2 min to 8.5 min (both of those: 160 k-points, spin-polarised, light settings) on 16 vCPUs, summing to 17 min.", "The learned potential PET-OMat, finite-difference Hessian to precondition DFT's relaxation, 2 runs (10 atoms): 9 to 10 s each on 4 vCPUs (Intel Xeon).", "VASP, OFR2 relaxation, 2 runs (10 atoms): 6.5 min (128 k-points, 4 steps) and 10 min (280 k-points, 3 steps) on 16 vCPUs (Intel Xeon).", "VASP, OFR2 single point with band energies (10 atoms, 280 k-points, bands at 150 k-points): 7.4 min on 16 vCPUs (AMD EPYC).", "Together these used 12 vCPU-hours."]}}